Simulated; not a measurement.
{"formula": "Sr2SnSe3F2", "space_group": "Pnma", "property": "lattice thermal conductivity", "of": {"temperature_K": 600}, "method": {"name": "the phonons' Boltzmann equation with three-phonon, four-phonon and isotope scattering, and wave-like tunnelling between branches, on forces from r²SCAN", "program": "The DFT code, phono3py 4.13 and FourPhonon 1.3, with our own scripts for the force constants", "known_error": "In our tests near 300 K, some in PBEsol, crystals that were too anharmonic for this method or had imaginary modes came out at 0.3 to 4 times the measured value."}, "notes": ["An element's sites are numbered in the order in which the structure lists them.", "Wavevectors q are in the reciprocal axes of the conventional cell.", "The values leave out spin–orbit coupling.", "The remaining notes are on the crystal's structure and ground state.", "The gap in r²SCAN is typically 20 to 30% too narrow, by our tests.", "With spin–orbit coupling a gap in r²SCAN is usually too narrow, so it needn't be nearer the real one than the gap without."], "caution": "Some of these results are doubtful; see the notes after them.", "values": {"conductivity_W_per_m_K": null}, "structure": {"cell": {"a": 6.154, "b": 19.469, "c": 6.141}, "sites": [["Sr", "8d", 0.2458, 0.0688, 0.0042], ["Sn", "4c", 0.3517, 0.25, 0.4205], ["Se", "4c", 0.263, 0.25, 0.009], ["Se", "8d", 0.2418, 0.1301, 0.5122], ["F", "8d", 0.0013, 0.0007, 0.7465]], "relaxed_in": "r²SCAN", "starting_structure": "a measured one from the Crystallography Open Database"}, "ground_state": {"method": "r²SCAN", "program": "dft", "energy_above_hull_meV_per_atom": 0, "magnetic_order": "none"}, "notes_on_the_results": {"notes": ["The conductivity isn't settled, since at 600 K the calculated widths of its phonons are on average 10.4% of their frequencies, and we trust this perturbation theory only up to 8%. Without four-phonon scattering, whose calculated rates are unsure once they are so high, the mean width would be 6.4%. The fitted force constants give no imaginary phonon.", "The solution itself came to 0.61 W/(m K), as a mean over directions. That and the figures below may be far off, and count as no values. In our tests, crystals that were too anharmonic mostly came out at 0.4 to 0.9 times their measured conductivities, but CuI at 4 times. The force constants were fitted to the forces in 46 randomly displaced supercells, with Born charges found by perturbation theory with r²SCAN.", "By direction, the solution came to 0.70 W/(m K) along a, 0.55 along b and 0.57 along c.", "The heat capacity is 1.78 MJ/(m³ K). In displacements as large as classical thermal motion's, the cubic forces are 29% of the harmonic ones. The strongest bonds set that figure, which says little of a loosely held atom. Over all the modes, most of which carry little heat, the phonons' widths are on average 10.4% of their frequencies, and would be 6.4% without four-phonon scattering. Four-phonon collisions make 21% of the scattering of those that carry the heat.", "Half of the heat is carried by phonons below 36 cm⁻¹, and nine tenths below 206, in a spectrum that reaches 341. Half is carried by free paths of over 6.2 nm, in modes that hold 0.53% of the heat capacity. Half is carried by phonons that are faster than 2.0 km/s, and half by those that live longer than 3.4 ps. These medians follow whichever modes still carry the heat, so more scattering can raise them.", "By frequency, in steps of 50 cm⁻¹ from zero, the shares of the heat are 65, 15, 6, 2, 5 and 5%, with 1% above 300. By branch, counted from the lowest at each wavevector, the first 6 carry 22, 17, 14, 4, 8 and 2%, and the other 90 together 33%.", "These are the 8 modes with the largest shares of the heat on this mesh of 147 wavevectors, each with its number of equivalent wavevectors, its frequency, speed and lifetime, and their joint share: branch 3 at q = (1/7, 0, 0), ×2, 31 cm⁻¹, 3.9 km/s, 7.0 ps, 5.0%; branch 1 at q = (1/7, 0, 0), ×2, 16 cm⁻¹, 2.0 km/s, 20 ps, 3.6%; branch 5 at q = (1/7, 1/3, 0), ×4, 39 cm⁻¹, 3.6 km/s, 3.6 ps, 3.4%; branch 1 at q = (0, 0, 1/7), ×2, 15 cm⁻¹, 1.9 km/s, 20 ps, 3.3%; branch 3 at q = (0, 0, 1/7), ×2, 29 cm⁻¹, 3.4 km/s, 6.2 ps, 3.3%; branch 2 at q = (0, 1/3, 0), ×2, 14 cm⁻¹, 2.4 km/s, 16 ps, 3.0%; branch 2 at q = (0, 1/3, 1/7), ×4, 20 cm⁻¹, 2.0 km/s, 10 ps, 3.0%; branch 1 at q = (1/7, 1/3, 0), ×4, 20 cm⁻¹, 2.0 km/s, 9.4 ps, 2.9%. The modes nearest Γ also stand for the longer waves that the mesh misses, so their shares, and those of the lowest frequencies, depend on the mesh. The four-phonon rates are sampled at random, so the lifetime and share of a mode that is scattered mostly that way can be far off.", "It would be 22% higher without four-phonon scattering, 1% higher with one isotope of each element, and the same by relaxation times, which treat every collision as resisting the flow. Tunnelling between modes gives 43% of it, or 0.26 W/(m K), which is left out of the shares of the heat above. Our own correction for the longest sound waves, which phono3py's mesh samples poorly, gives 11% of the conductivity. In grains of 100 nm, whose walls scatter every phonon, it is 0.56 W/(m K), or 92% as much. That includes 0.26 W/(m K) of tunnelling, which was calculated again with the walls' scattering added to the modes' widths. Of the heat in those grains, tunnelling aside, half is carried below 38 cm⁻¹ and nine tenths below 212, and the lowest three branches carry 48%. With tunnelling, the conductivity within such a grain is 0.65 W/(m K) along a, 0.51 along b and 0.53 along c. Tunnelling isn't calculated again for the mean values without four-phonon scattering and with one isotope of each element, but is held at 0.26 W/(m K).", "By the fitted force constants, the lowest optical mode at Γ is 36 cm⁻¹, moving the atoms mostly along c, with 49% of its kinetic energy on Sr and 41% on Se (26% on Se2 and 15% on Se1); and the lowest mode of the waves that double the cell, at q = (0, 1/2, 0), is 19 cm⁻¹, moving the atoms mostly along c, with 42% of its kinetic energy on Se (27% on Se2 and 15% on Se1), 31% on Sr and 20% on Sn. Under 40 cm⁻¹ the fit can be off by tens of cm⁻¹, and can hide a weak instability. A mode can be low because its atoms are heavy, so these shares needn't show which atom is held most loosely.", "At 600 K its phonons are strongly damped. Heat then also shifts their frequencies, which is left out, and can change the value by a third or more.", "A separate calculation of its harmonic spectrum, by frozen waves, found no imaginary mode at its own wavevectors.", "The remaining notes are on the crystal's structure and ground state.", "The ground state's band edges weren't searched for again with spin–orbit coupling, so its gap with that may be too wide."]}, "run_times": {"this_property": ["Drawing of randomly displaced supercells: 3 s on 4 vCPUs (AMD EPYC).", "r²SCAN single point, 50 runs: from 21 s (96 atoms, 3 k-points) to 2.4 min (160 atoms, 8 k-points) on 16 vCPUs (AMD EPYC), summing to 39 min.", "r²SCAN DFPT permittivity and Born charges with their ground state (32 atoms, 18 k-points, further k-points of its own for the field's response): 1.9 min on 16 vCPUs (AMD EPYC).", "phono3py and FourPhonon, phonon Boltzmann transport with three-phonon scattering and randomly sampled four-phonon processes, after a fit of force constants to given forces (32 atoms, 147 three-phonon q-points): 9.0 min on 16 vCPUs (AMD EPYC).", "Together these used 13 vCPU-hours."]}}